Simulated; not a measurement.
{"material": "amorphous Ga₀.₅La₀.₅O₁.₀₉N₀.₂₇ on 4H-SiC", "family": "amorphous insulators on GaN and silicon carbide", "design": {"channel": "4H-SiC", "host": "Ga", "guest": "La", "share": 0.5, "nitrogen": 0.2}, "what": "one periodic stack of amorphous Ga₀.₅La₀.₅O₁.₀₉N₀.₂₇ and 4H-SiC(0001), with two interfaces", "formula": "Ga21La21C120H24N14O54Si120", "method": "Quenched from the melt with the learned potential PET-MAD, and partly relaxed in r²SCAN with the channel's inner planes held. The barriers use this stack's line-up, HSE06 edges for the channel, and dielectric-dependent PBE0 edges for the vibrating glass. The channel is two mirrored halves, whose backs are capped with hydrogen and face each other across a gap.", "check_against_measurements": {"summary": "Barriers for holes were compared with 18 photoemission values from three groups, mostly of simple oxides on GaN. A change of insulator within one group's values was 0.63 eV off, against 1.03 eV for predicting no change, but among the metal oxides alone it was hardly better than predicting no change. Barriers for electrons failed the same check (1.6 eV off, no better than no change), and oxynitrides, the interface's own dipole and the other properties are unchecked.", "properties": {"barrier for holes": {"bar": "missed, with an error in a change of 0.63 eV, where 0.5 was allowed and predicting no change gives 1.03", "least_change_taken_as_resolved": "0.65 eV"}}, "failed": {"barrier for electrons": "an error in a change of 1.63 eV, against a bar of 0.50 and 1.60 for predicting no change"}}, "known_limit": "Against 12 measured cases on GaN and SiC, ten of this method's conduction edges were within about 0.8 eV, as often high as low. MgO's was about 3 eV too low, and that of an oxide of Al and Ti 1.5 eV too high. So a change in the barrier for electrons between insulators was no better than predicting none.", "caveats": ["By our own rule, a cell is partly crystallised if its cations' strongest Bragg peak is over half a perfect crystal's. Glassy ones have 0.15 to 0.4 of it, and some lie between.", "The hybrid's gaps of these glasses can miss those of real films by about 2 eV either way. Silica's is 9.9 eV against a measured 8.9 (Afanas'ev and Stesmans, 2000), and MgO's barriers on GaN are 2.3 eV for holes and 0.1 for electrons, against a measured 1.2 and 2.8 (Supardan and colleagues, 2019)."], "quench_ps": 14.1, "partly_crystallised": false, "strongest_bragg_peak_of_the_cations": 0.203, "barriers_ev": {"electrons": 0.007, "holes": 1.072}, "r2scan_gap_at_one_k_point_ev": 2.357, "largest_force_left_ev_angstrom": 0.907, "structure_from_learned_potential": {"lattice_angstrom": [[9.228, 5.328, 0.0], [-9.228, 5.328, 0.0], [0.0, 0.0, 45.72]], "sites_fractional": [["Si", 0.9965, 0.511, 0.6024], ["Si", 0.1618, 0.834, 0.5995], ["Si", 0.0007, 0.0027, 0.6002], ["Si", 0.1633, 0.3356, 0.6005], ["Si", 0.3282, 0.6695, 0.5998], ["Si", 0.3326, 0.1645, 0.5998], ["Si", 0.4931, 0.5007, 0.6007], ["Si", 0.6614, 0.8318, 0.5975], ["Si", 0.5045, 0.0028, 0.6], ["Si", 0.6656, 0.3373, 0.6], ["Si", 0.8281, 0.6681, 0.5987], ["Si", 0.8353, 0.1768, 0.5988], ["C", 0.1642, 0.6699, 0.5858], ["C", 0.3331, 0.9991, 0.5859], ["C", 0.1664, 0.1691, 0.5862], ["C", 0.3296, 0.502, 0.5862], ["C", 0.4968, 0.8339, 0.585], ["C", 0.497, 0.3354, 0.5864], ["C", 0.6612, 0.6655, 0.5849], ["C", 0.8321, 0.0039, 0.5866], ["C", 0.6672, 0.1717, 0.5853], ["C", 0.8301, 0.5032, 0.5854], ["C", 0.9963, 0.835, 0.5856], ["C", 0.0007, 0.3415, 0.5863], ["Si", 0.166, 0.6669, 0.5448], ["Si", 0.3334, 0.9996, 0.5448], ["Si", 0.1667, 0.1672, 0.5448], ["Si", 0.3327, 0.5002, 0.5449], ["Si", 0.4989, 0.8333, 0.5442], ["Si", 0.4996, 0.334, 0.5449], ["Si", 0.6653, 0.6656, 0.5441], ["Si", 0.8334, 0.0009, 0.5447], ["Si", 0.6668, 0.1678, 0.5444], ["Si", 0.833, 0.5003, 0.5446], ["Si", 0.9994, 0.8335, 0.5444], ["Si", 0.0003, 0.3354, 0.545], ["C", 0.1667, 0.5, 0.5307], ["C", 0.3333, 0.8333, 0.5307], ["C", 0.1667, 1.0, 0.5307], ["C", 0.3333, 0.3333, 0.5307], ["C", 0.5, 0.6667, 0.5307], ["C", 0.5, 0.1667, 0.5307], ["C", 0.6667, 0.5, 0.5307], ["C", 0.8333, 0.8333, 0.5307], ["C", 0.6667, 1.0, 0.5307], ["C", 0.8333, 0.3333, 0.5307], ["C", 0.0, 0.6667, 0.5307], ["C", 0.0, 0.1667, 0.5307], ["Si", 0.1667, 0.5, 0.4893], ["Si", 0.3333, 0.8333, 0.4893], ["Si", 0.1667, 1.0, 0.4893], ["Si", 0.3333, 0.3333, 0.4893], ["Si", 0.5, 0.6667, 0.4893], ["Si", 0.5, 0.1667, 0.4893], ["Si", 0.6667, 0.5, 0.4893], ["Si", 0.8333, 0.8333, 0.4893], ["Si", 0.6667, 1.0, 0.4893], ["Si", 0.8333, 0.3333, 0.4893], ["Si", 0.0, 0.6667, 0.4893], ["Si", 0.0, 0.1667, 0.4893], ["C", 0.1667, 0.6667, 0.4755], ["C", 0.3333, 0.0, 0.4755], ["C", 0.1667, 0.1667, 0.4755], ["C", 0.3333, 0.5, 0.4755], ["C", 0.5, 0.8333, 0.4755], ["C", 0.5, 0.3333, 0.4755], ["C", 0.6667, 0.6667, 0.4755], ["C", 0.8333, 0.0, 0.4755], ["C", 0.6667, 0.1667, 0.4755], ["C", 0.8333, 0.5, 0.4755], ["C", 0.0, 0.8333, 0.4755], ["C", 0.0, 0.3333, 0.4755], ["Si", 0.1667, 0.6667, 0.4342], ["Si", 0.3333, 0.0, 0.4342], ["Si", 0.1667, 0.1667, 0.4342], ["Si", 0.3333, 0.5, 0.4342], ["Si", 0.5, 0.8333, 0.4342], ["Si", 0.5, 0.3333, 0.4342], ["Si", 0.6667, 0.6667, 0.4342], ["Si", 0.8333, 0.0, 0.4342], ["Si", 0.6667, 0.1667, 0.4342], ["Si", 0.8333, 0.5, 0.4342], ["Si", 0.0, 0.8333, 0.4342], ["Si", 0.0, 0.3333, 0.4342], ["C", 1.0, 0.5, 0.4205], ["C", 0.1667, 0.8333, 0.4205], ["C", 0.0, 0.0, 0.4205], ["C", 0.1667, 0.3333, 0.4205], ["C", 0.3333, 0.6667, 0.4205], ["C", 0.3333, 0.1667, 0.4205], ["C", 0.5, 0.5, 0.4205], ["C", 0.6667, 0.8333, 0.4205], ["C", 0.5, 1.0, 0.4205], ["C", 0.6667, 0.3333, 0.4205], ["C", 0.8333, 0.6667, 0.4205], ["C", 0.8333, 0.1667, 0.4205], ["Si", 1.0, 0.5, 0.3791], ["Si", 0.1667, 0.8333, 0.3791], ["Si", 0.0, 0.0, 0.3791], ["Si", 0.1667, 0.3333, 0.3791], ["Si", 0.3333, 0.6667, 0.3791], ["Si", 0.3333, 0.1667, 0.3791], ["Si", 0.5, 0.5, 0.3791], ["Si", 0.6667, 0.8333, 0.3791], ["Si", 0.5, 1.0, 0.3791], ["Si", 0.6667, 0.3333, 0.3791], ["Si", 0.8333, 0.6667, 0.3791], ["Si", 0.8333, 0.1667, 0.3791], ["C", 0.1667, 0.6667, 0.3653], ["C", 0.3333, 0.0, 0.3653], ["C", 0.1667, 0.1667, 0.3653], ["C", 0.3333, 0.5, 0.3653], ["C", 0.5, 0.8333, 0.3653], ["C", 0.5, 0.3333, 0.3653], ["C", 0.6667, 0.6667, 0.3653], ["C", 0.8333, 0.0, 0.3653], ["C", 0.6667, 0.1667, 0.3653], ["C", 0.8333, 0.5, 0.3653], ["C", 0.0, 0.8333, 0.3653], ["C", 0.0, 0.3333, 0.3653], ["H", 0.1667, 0.6667, 0.3419], ["H", 0.3333, 0.0, 0.3419], ["H", 0.1667, 0.1667, 0.3419], ["H", 0.3333, 0.5, 0.3419], ["H", 0.5, 0.8333, 0.3419], ["H", 0.5, 0.3333, 0.3419], ["H", 0.6667, 0.6667, 0.3419], ["H", 0.8333, 0.0, 0.3419], ["H", 0.6667, 0.1667, 0.3419], ["H", 0.8333, 0.5, 0.3419], ["H", 0.0, 0.8333, 0.3419], ["H", 0.0, 0.3333, 0.3419], ["Si", 0.001, 0.5038, 0.9987], ["Si", 0.1705, 0.8319, 0.0], ["Si", 0.0025, 0.0057, 0.9992], ["Si", 0.1689, 0.3378, 0.9994], ["Si", 0.3343, 0.6682, 0.0035], ["Si", 0.3345, 0.1674, 0.9982], ["Si", 0.5017, 0.5003, 0.0013], ["Si", 0.667, 0.8366, 0.0024], ["Si", 0.4996, 0.9994, 0.0001], ["Si", 0.6713, 0.3376, 0.9992], ["Si", 0.8367, 0.6739, 0.9973], ["Si", 0.8349, 0.1705, 0.9978], ["C", 0.1665, 0.666, 0.0147], ["C", 0.3341, 0.0018, 0.0135], ["C", 0.1695, 0.1707, 0.013], ["C", 0.3346, 0.5002, 0.0147], ["C", 0.5012, 0.8356, 0.0153], ["C", 0.5014, 0.3332, 0.013], ["C", 0.6685, 0.6691, 0.0138], ["C", 0.8345, 0.004, 0.0134], ["C", 0.6687, 0.1685, 0.0128], ["C", 0.8357, 0.506, 0.0127], ["C", 0.0037, 0.8378, 0.0127], ["C", 0.0006, 0.3358, 0.0127], ["Si", 0.1658, 0.6662, 0.0555], ["Si", 0.3332, 0.0007, 0.0548], ["Si", 0.1672, 0.1671, 0.0546], ["Si", 0.3331, 0.4993, 0.0556], ["Si", 0.5004, 0.8341, 0.056], ["Si", 0.5001, 0.3328, 0.0547], ["Si", 0.6675, 0.6669, 0.0551], ["Si", 0.8338, 0.0012, 0.0549], ["Si", 0.6675, 0.1672, 0.0545], ["Si", 0.8339, 0.5015, 0.0543], ["Si", 0.0005, 0.834, 0.0544], ["Si", 0.9997, 0.3336, 0.0544], ["C", 0.1667, 0.5, 0.0687], ["C", 0.3333, 0.8333, 0.0687], ["C", 0.1667, 1.0, 0.0687], ["C", 0.3333, 0.3333, 0.0687], ["C", 0.5, 0.6667, 0.0687], ["C", 0.5, 0.1667, 0.0687], ["C", 0.6667, 0.5, 0.0687], ["C", 0.8333, 0.8333, 0.0687], ["C", 0.6667, 1.0, 0.0687], ["C", 0.8333, 0.3333, 0.0687], ["C", 0.0, 0.6667, 0.0687], ["C", 0.0, 0.1667, 0.0687], ["Si", 0.1667, 0.5, 0.1101], ["Si", 0.3333, 0.8333, 0.1101], ["Si", 0.1667, 1.0, 0.1101], ["Si", 0.3333, 0.3333, 0.1101], ["Si", 0.5, 0.6667, 0.1101], ["Si", 0.5, 0.1667, 0.1101], ["Si", 0.6667, 0.5, 0.1101], ["Si", 0.8333, 0.8333, 0.1101], ["Si", 0.6667, 1.0, 0.1101], ["Si", 0.8333, 0.3333, 0.1101], ["Si", 0.0, 0.6667, 0.1101], ["Si", 0.0, 0.1667, 0.1101], ["C", 0.1667, 0.6667, 0.1239], ["C", 0.3333, 0.0, 0.1239], ["C", 0.1667, 0.1667, 0.1239], ["C", 0.3333, 0.5, 0.1239], ["C", 0.5, 0.8333, 0.1239], ["C", 0.5, 0.3333, 0.1239], ["C", 0.6667, 0.6667, 0.1239], ["C", 0.8333, 0.0, 0.1239], ["C", 0.6667, 0.1667, 0.1239], ["C", 0.8333, 0.5, 0.1239], ["C", 0.0, 0.8333, 0.1239], ["C", 0.0, 0.3333, 0.1239], ["Si", 0.1667, 0.6667, 0.1652], ["Si", 0.3333, 0.0, 0.1652], ["Si", 0.1667, 0.1667, 0.1652], ["Si", 0.3333, 0.5, 0.1652], ["Si", 0.5, 0.8333, 0.1652], ["Si", 0.5, 0.3333, 0.1652], ["Si", 0.6667, 0.6667, 0.1652], ["Si", 0.8333, 0.0, 0.1652], ["Si", 0.6667, 0.1667, 0.1652], ["Si", 0.8333, 0.5, 0.1652], ["Si", 0.0, 0.8333, 0.1652], ["Si", 0.0, 0.3333, 0.1652], ["C", 1.0, 0.5, 0.1789], ["C", 0.1667, 0.8333, 0.1789], ["C", 0.0, 0.0, 0.1789], ["C", 0.1667, 0.3333, 0.1789], ["C", 0.3333, 0.6667, 0.1789], ["C", 0.3333, 0.1667, 0.1789], ["C", 0.5, 0.5, 0.1789], ["C", 0.6667, 0.8333, 0.1789], ["C", 0.5, 1.0, 0.1789], ["C", 0.6667, 0.3333, 0.1789], ["C", 0.8333, 0.6667, 0.1789], ["C", 0.8333, 0.1667, 0.1789], ["Si", 1.0, 0.5, 0.2203], ["Si", 0.1667, 0.8333, 0.2203], ["Si", 0.0, 0.0, 0.2203], ["Si", 0.1667, 0.3333, 0.2203], ["Si", 0.3333, 0.6667, 0.2203], ["Si", 0.3333, 0.1667, 0.2203], ["Si", 0.5, 0.5, 0.2203], ["Si", 0.6667, 0.8333, 0.2203], ["Si", 0.5, 1.0, 0.2203], ["Si", 0.6667, 0.3333, 0.2203], ["Si", 0.8333, 0.6667, 0.2203], ["Si", 0.8333, 0.1667, 0.2203], ["C", 0.1667, 0.6667, 0.2341], ["C", 0.3333, 0.0, 0.2341], ["C", 0.1667, 0.1667, 0.2341], ["C", 0.3333, 0.5, 0.2341], ["C", 0.5, 0.8333, 0.2341], ["C", 0.5, 0.3333, 0.2341], ["C", 0.6667, 0.6667, 0.2341], ["C", 0.8333, 0.0, 0.2341], ["C", 0.6667, 0.1667, 0.2341], ["C", 0.8333, 0.5, 0.2341], ["C", 0.0, 0.8333, 0.2341], ["C", 0.0, 0.3333, 0.2341], ["H", 0.1667, 0.6667, 0.2575], ["H", 0.3333, 0.0, 0.2575], ["H", 0.1667, 0.1667, 0.2575], ["H", 0.3333, 0.5, 0.2575], ["H", 0.5, 0.8333, 0.2575], ["H", 0.5, 0.3333, 0.2575], ["H", 0.6667, 0.6667, 0.2575], ["H", 0.8333, 0.0, 0.2575], ["H", 0.6667, 0.1667, 0.2575], ["H", 0.8333, 0.5, 0.2575], ["H", 0.0, 0.8333, 0.2575], ["H", 0.0, 0.3333, 0.2575], ["Ga", 0.1894, 0.3342, 0.7296], ["O", 0.8117, 0.6658, 0.6346], ["O", 0.7874, 0.9398, 0.8402], ["O", 0.3313, 0.1511, 0.6353], ["O", 0.0559, 0.7285, 0.9027], ["Ga", 0.036, 0.0158, 0.7178], ["Ga", 0.3308, 0.9327, 0.8199], ["N", 0.8369, 0.6901, 0.9599], ["O", 0.9732, 0.2909, 0.8447], ["O", 0.797, 0.1401, 0.7928], ["O", 0.5752, 0.3777, 0.9121], ["O", 0.1475, 0.1018, 0.8322], ["La", 0.8154, 0.2117, 0.7424], ["O", 0.4306, 0.6209, 0.9144], ["O", 0.037, 0.1858, 0.7048], ["La", 0.5844, 0.1472, 0.9302], ["La", 0.0324, 0.4079, 0.6699], ["O", 0.355, 0.0686, 0.9045], ["O", 0.2762, 0.9168, 0.7828], ["O", 0.4028, 0.9347, 0.7154], ["O", 0.5958, 0.0396, 0.8839], ["O", 0.7085, 0.5589, 0.6904], ["La", 0.8287, 0.5209, 0.9266], ["La", 0.0447, 0.2067, 0.8034], ["N", 0.4382, 0.3952, 0.8503], ["Ga", 0.6521, 0.4934, 0.6527], ["O", 0.3649, 0.6573, 0.7505], ["La", 0.0221, 0.8231, 0.7818], ["O", 0.6583, 0.8325, 0.9652], ["O", 0.7637, 0.7825, 0.782], ["O", 0.9993, 0.002, 0.6357], ["Ga", 0.4088, 0.0031, 0.8721], ["La", 0.7018, 0.6101, 0.8213], ["Ga", 0.6659, 0.1812, 0.6528], ["O", 0.8456, 0.4285, 0.7172], ["Ga", 0.3546, 0.5104, 0.837], ["O", 0.706, 0.121, 0.6899], ["La", 0.8213, 0.9915, 0.6634], ["O", 0.5172, 0.6961, 0.8295], ["O", 0.4808, 0.263, 0.6984], ["Ga", 0.5999, 0.4502, 0.8748], ["N", 0.5259, 0.0074, 0.6368], ["Ga", 0.0722, 0.3363, 0.8804], ["N", 0.9954, 0.0153, 0.9615], ["O", 0.61, 0.2263, 0.7496], ["Ga", 0.4997, 0.6682, 0.9508], ["O", 0.495, 0.5043, 0.9653], ["O", 0.9548, 0.7494, 0.8316], ["Ga", 0.5934, 0.3411, 0.7788], ["Ga", 0.6444, 0.3992, 0.7183], ["Ga", 0.358, 0.2202, 0.8283], ["N", 0.6664, 0.3402, 0.6375], ["Ga", 0.0028, 0.5898, 0.7348], ["O", 0.9454, 0.7265, 0.7346], ["La", 0.351, 0.0905, 0.7424], ["O", 0.0731, 0.041, 0.757], ["N", 0.0915, 0.2057, 0.9053], ["O", 0.0058, 0.5127, 0.9631], ["O", 0.1406, 0.6447, 0.7035], ["Ga", 0.5712, 0.9383, 0.7091], ["O", 1.0, 0.4423, 0.9012], ["Ga", 0.4865, 0.6746, 0.6539], ["La", 0.7282, 0.2346, 0.8398], ["La", 0.1458, 0.9467, 0.9314], ["O", 0.4954, 0.9873, 0.965], ["La", 0.6908, 0.7145, 0.7306], ["O", 0.6971, 0.6542, 0.8714], ["La", 0.9624, 0.9357, 0.8649], ["N", 0.4577, 0.116, 0.8364], ["O", 0.1487, 0.8345, 0.6351], ["O", 0.1589, 0.3328, 0.6362], ["La", 0.0511, 0.6118, 0.8567], ["O", 0.7335, 0.4102, 0.8064], ["N", 0.3917, 0.2501, 0.7874], ["O", 0.1698, 0.3415, 0.9631], ["O", 0.8404, 0.1923, 0.6353], ["N", 0.5122, 0.7532, 0.692], ["La", 0.2972, 0.2776, 0.6709], ["O", 0.8417, 0.175, 0.9613], ["La", 0.9714, 0.7196, 0.6734], ["O", 0.7681, 0.4387, 0.867], ["La", 0.6368, 0.8897, 0.7946], ["O", 0.3337, 0.1662, 0.9621], ["Ga", 0.3244, 0.6573, 0.7113], ["O", 0.231, 0.5133, 0.8657], ["N", 0.2695, 0.4497, 0.7986], ["La", 0.5909, 0.8029, 0.8773], ["O", 0.8781, 0.8746, 0.6979], ["O", 0.3312, 0.6744, 0.6356], ["N", 0.5867, 0.4807, 0.7522], ["O", 0.8111, 0.8888, 0.9079], ["Ga", 0.377, 0.3983, 0.7674], ["Ga", 0.0048, 0.1825, 0.9427], ["O", 0.258, 0.4658, 0.697], ["La", 0.1881, 0.621, 0.9279], ["N", 0.2898, 0.8195, 0.8532], ["Ga", 0.8275, 0.8499, 0.9458], ["O", 0.1822, 0.8185, 0.9646], ["O", 0.6798, 0.3407, 0.9638], ["N", 0.996, 0.5354, 0.6386], ["O", 0.6528, 0.8177, 0.6333], ["N", 0.4892, 0.5047, 0.6393], ["O", 0.0712, 0.6122, 0.7731], ["Ga", 0.2043, 0.5486, 0.774], ["O", 0.0663, 0.3755, 0.7521], ["La", 0.3493, 0.3404, 0.9245], ["La", 0.3361, 0.9557, 0.6666], ["O", 0.6806, 0.9478, 0.7414], ["O", 0.3436, 0.6692, 0.9678], ["O", 0.1894, 0.0235, 0.6975]]}, "structure_after_r2scan": {"lattice_angstrom": [[9.228, 5.328, 0.0], [-9.228, 5.328, 0.0], [0.0, 0.0, 45.72]], "sites_fractional": [["Si", 0.9841, 0.495, 0.6006], ["Si", 0.1599, 0.8272, 0.5999], ["Si", 0.0033, 0.0005, 0.6001], ["Si", 0.1651, 0.3315, 0.6003], ["Si", 0.3285, 0.6646, 0.6002], ["Si", 0.3324, 0.1591, 0.599], ["Si", 0.4955, 0.4951, 0.5999], ["Si", 0.6595, 0.8271, 0.5974], ["Si", 0.505, 0.0022, 0.5998], ["Si", 0.6764, 0.3355, 0.5976], ["Si", 0.8305, 0.6698, 0.5982], ["Si", 0.8341, 0.1667, 0.5998], ["C", 0.1594, 0.6602, 0.5872], ["C", 0.3312, 0.9932, 0.586], ["C", 0.168, 0.1669, 0.5859], ["C", 0.3311, 0.4984, 0.5864], ["C", 0.4954, 0.8313, 0.5854], ["C", 0.5017, 0.3299, 0.587], ["C", 0.6617, 0.6624, 0.5848], ["C", 0.8318, 0.9978, 0.5868], ["C", 0.6701, 0.1673, 0.5849], ["C", 0.8308, 0.504, 0.5836], ["C", 0.9987, 0.8335, 0.5855], ["C", 0.9988, 0.3333, 0.5866], ["Si", 0.1649, 0.6648, 0.545], ["Si", 0.3326, 0.9981, 0.5446], ["Si", 0.1668, 0.1667, 0.5446], ["Si", 0.3331, 0.4998, 0.5448], ["Si", 0.4985, 0.8328, 0.5443], ["Si", 0.5007, 0.333, 0.5447], ["Si", 0.6654, 0.6654, 0.5439], ["Si", 0.8333, 1.0, 0.5447], ["Si", 0.6674, 0.1668, 0.544], ["Si", 0.8332, 0.5009, 0.5434], ["Si", 0.9999, 0.8336, 0.5443], ["Si", 0.0, 0.3337, 0.5448], ["C", 0.1667, 0.5, 0.5307], ["C", 0.3333, 0.8333, 0.5307], ["C", 0.1667, 1.0, 0.5307], ["C", 0.3333, 0.3333, 0.5307], ["C", 0.5, 0.6667, 0.5307], ["C", 0.5, 0.1667, 0.5307], ["C", 0.6667, 0.5, 0.5307], ["C", 0.8333, 0.8333, 0.5307], ["C", 0.6667, 1.0, 0.5307], ["C", 0.8333, 0.3333, 0.5307], ["C", 0.0, 0.6667, 0.5307], ["C", 0.0, 0.1667, 0.5307], ["Si", 0.1667, 0.5, 0.4893], ["Si", 0.3333, 0.8333, 0.4893], ["Si", 0.1667, 1.0, 0.4893], ["Si", 0.3333, 0.3333, 0.4893], ["Si", 0.5, 0.6667, 0.4893], ["Si", 0.5, 0.1667, 0.4893], ["Si", 0.6667, 0.5, 0.4893], ["Si", 0.8333, 0.8333, 0.4893], ["Si", 0.6667, 1.0, 0.4893], ["Si", 0.8333, 0.3333, 0.4893], ["Si", 0.0, 0.6667, 0.4893], ["Si", 0.0, 0.1667, 0.4893], ["C", 0.1667, 0.6667, 0.4755], ["C", 0.3333, 0.0, 0.4755], ["C", 0.1667, 0.1667, 0.4755], ["C", 0.3333, 0.5, 0.4755], ["C", 0.5, 0.8333, 0.4755], ["C", 0.5, 0.3333, 0.4755], ["C", 0.6667, 0.6667, 0.4755], ["C", 0.8333, 0.0, 0.4755], ["C", 0.6667, 0.1667, 0.4755], ["C", 0.8333, 0.5, 0.4755], ["C", 0.0, 0.8333, 0.4755], ["C", 0.0, 0.3333, 0.4755], ["Si", 0.1667, 0.6667, 0.4342], ["Si", 0.3333, 0.0, 0.4342], ["Si", 0.1667, 0.1667, 0.4342], ["Si", 0.3333, 0.5, 0.4342], ["Si", 0.5, 0.8333, 0.4342], ["Si", 0.5, 0.3333, 0.4342], ["Si", 0.6667, 0.6667, 0.4342], ["Si", 0.8333, 0.0, 0.4342], ["Si", 0.6667, 0.1667, 0.4342], ["Si", 0.8333, 0.5, 0.4342], ["Si", 0.0, 0.8333, 0.4342], ["Si", 0.0, 0.3333, 0.4342], ["C", 1.0, 0.5, 0.4205], ["C", 0.1667, 0.8333, 0.4205], ["C", 0.0, 0.0, 0.4205], ["C", 0.1667, 0.3333, 0.4205], ["C", 0.3333, 0.6667, 0.4205], ["C", 0.3333, 0.1667, 0.4205], ["C", 0.5, 0.5, 0.4205], ["C", 0.6667, 0.8333, 0.4205], ["C", 0.5, 1.0, 0.4205], ["C", 0.6667, 0.3333, 0.4205], ["C", 0.8333, 0.6667, 0.4205], ["C", 0.8333, 0.1667, 0.4205], ["Si", 1.0, 0.5, 0.3791], ["Si", 0.1667, 0.8333, 0.3791], ["Si", 0.0, 0.0, 0.3791], ["Si", 0.1667, 0.3333, 0.3791], ["Si", 0.3333, 0.6667, 0.3791], ["Si", 0.3333, 0.1667, 0.3791], ["Si", 0.5, 0.5, 0.3791], ["Si", 0.6667, 0.8333, 0.3791], ["Si", 0.5, 1.0, 0.3791], ["Si", 0.6667, 0.3333, 0.3791], ["Si", 0.8333, 0.6667, 0.3791], ["Si", 0.8333, 0.1667, 0.3791], ["C", 0.1667, 0.6667, 0.3653], ["C", 0.3333, 0.0, 0.3653], ["C", 0.1667, 0.1667, 0.3653], ["C", 0.3333, 0.5, 0.3653], ["C", 0.5, 0.8333, 0.3653], ["C", 0.5, 0.3333, 0.3653], ["C", 0.6667, 0.6667, 0.3653], ["C", 0.8333, 0.0, 0.3653], ["C", 0.6667, 0.1667, 0.3653], ["C", 0.8333, 0.5, 0.3653], ["C", 0.0, 0.8333, 0.3653], ["C", 0.0, 0.3333, 0.3653], ["H", 0.1667, 0.6667, 0.3419], ["H", 0.3333, 0.0, 0.3419], ["H", 0.1667, 0.1667, 0.3419], ["H", 0.3333, 0.5, 0.3419], ["H", 0.5, 0.8333, 0.3419], ["H", 0.5, 0.3333, 0.3419], ["H", 0.6667, 0.6667, 0.3419], ["H", 0.8333, 0.0, 0.3419], ["H", 0.6667, 0.1667, 0.3419], ["H", 0.8333, 0.5, 0.3419], ["H", 0.0, 0.8333, 0.3419], ["H", 0.0, 0.3333, 0.3419], ["Si", 0.0009, 0.504, 0.9985], ["Si", 0.1684, 0.833, 0.9999], ["Si", 0.0015, 0.0027, 1.0], ["Si", 0.1689, 0.3371, 0.0003], ["Si", 0.3332, 0.6682, 0.0036], ["Si", 0.3335, 0.1681, 0.9983], ["Si", 0.5016, 0.5016, 0.0018], ["Si", 0.6676, 0.8371, 0.0027], ["Si", 0.4993, 0.9993, 0.0002], ["Si", 0.6704, 0.335, 0.9989], ["Si", 0.834, 0.6703, 0.9985], ["Si", 0.835, 0.1695, 0.9983], ["C", 0.166, 0.6671, 0.0143], ["C", 0.3337, 0.002, 0.0131], ["C", 0.1686, 0.1695, 0.0133], ["C", 0.3342, 0.5007, 0.0149], ["C", 0.501, 0.8353, 0.0151], ["C", 0.5016, 0.3337, 0.0127], ["C", 0.6678, 0.6692, 0.0143], ["C", 0.8346, 0.0035, 0.0137], ["C", 0.6683, 0.1674, 0.0129], ["C", 0.8345, 0.503, 0.0128], ["C", 0.0019, 0.8353, 0.0132], ["C", 0.0005, 0.3361, 0.0126], ["Si", 0.1656, 0.6664, 0.0553], ["Si", 0.3331, 0.0006, 0.0546], ["Si", 0.1671, 0.1668, 0.0547], ["Si", 0.333, 0.4993, 0.0557], ["Si", 0.5004, 0.834, 0.0559], ["Si", 0.5001, 0.3328, 0.0546], ["Si", 0.6672, 0.6669, 0.0553], ["Si", 0.8336, 0.001, 0.0551], ["Si", 0.6674, 0.1669, 0.0545], ["Si", 0.8337, 0.5007, 0.0544], ["Si", 0.0003, 0.8335, 0.0546], ["Si", 0.9995, 0.3337, 0.0545], ["C", 0.1667, 0.5, 0.0687], ["C", 0.3333, 0.8333, 0.0687], ["C", 0.1667, 1.0, 0.0687], ["C", 0.3333, 0.3333, 0.0687], ["C", 0.5, 0.6667, 0.0687], ["C", 0.5, 0.1667, 0.0687], ["C", 0.6667, 0.5, 0.0687], ["C", 0.8333, 0.8333, 0.0687], ["C", 0.6667, 1.0, 0.0687], ["C", 0.8333, 0.3333, 0.0687], ["C", 0.0, 0.6667, 0.0687], ["C", 0.0, 0.1667, 0.0687], ["Si", 0.1667, 0.5, 0.1101], ["Si", 0.3333, 0.8333, 0.1101], ["Si", 0.1667, 1.0, 0.1101], ["Si", 0.3333, 0.3333, 0.1101], ["Si", 0.5, 0.6667, 0.1101], ["Si", 0.5, 0.1667, 0.1101], ["Si", 0.6667, 0.5, 0.1101], ["Si", 0.8333, 0.8333, 0.1101], ["Si", 0.6667, 1.0, 0.1101], ["Si", 0.8333, 0.3333, 0.1101], ["Si", 0.0, 0.6667, 0.1101], ["Si", 0.0, 0.1667, 0.1101], ["C", 0.1667, 0.6667, 0.1239], ["C", 0.3333, 0.0, 0.1239], ["C", 0.1667, 0.1667, 0.1239], ["C", 0.3333, 0.5, 0.1239], ["C", 0.5, 0.8333, 0.1239], ["C", 0.5, 0.3333, 0.1239], ["C", 0.6667, 0.6667, 0.1239], ["C", 0.8333, 0.0, 0.1239], ["C", 0.6667, 0.1667, 0.1239], ["C", 0.8333, 0.5, 0.1239], ["C", 0.0, 0.8333, 0.1239], ["C", 0.0, 0.3333, 0.1239], ["Si", 0.1667, 0.6667, 0.1652], ["Si", 0.3333, 0.0, 0.1652], ["Si", 0.1667, 0.1667, 0.1652], ["Si", 0.3333, 0.5, 0.1652], ["Si", 0.5, 0.8333, 0.1652], ["Si", 0.5, 0.3333, 0.1652], ["Si", 0.6667, 0.6667, 0.1652], ["Si", 0.8333, 0.0, 0.1652], ["Si", 0.6667, 0.1667, 0.1652], ["Si", 0.8333, 0.5, 0.1652], ["Si", 0.0, 0.8333, 0.1652], ["Si", 0.0, 0.3333, 0.1652], ["C", 1.0, 0.5, 0.1789], ["C", 0.1667, 0.8333, 0.1789], ["C", 0.0, 0.0, 0.1789], ["C", 0.1667, 0.3333, 0.1789], ["C", 0.3333, 0.6667, 0.1789], ["C", 0.3333, 0.1667, 0.1789], ["C", 0.5, 0.5, 0.1789], ["C", 0.6667, 0.8333, 0.1789], ["C", 0.5, 1.0, 0.1789], ["C", 0.6667, 0.3333, 0.1789], ["C", 0.8333, 0.6667, 0.1789], ["C", 0.8333, 0.1667, 0.1789], ["Si", 1.0, 0.5, 0.2203], ["Si", 0.1667, 0.8333, 0.2203], ["Si", 0.0, 0.0, 0.2203], ["Si", 0.1667, 0.3333, 0.2203], ["Si", 0.3333, 0.6667, 0.2203], ["Si", 0.3333, 0.1667, 0.2203], ["Si", 0.5, 0.5, 0.2203], ["Si", 0.6667, 0.8333, 0.2203], ["Si", 0.5, 1.0, 0.2203], ["Si", 0.6667, 0.3333, 0.2203], ["Si", 0.8333, 0.6667, 0.2203], ["Si", 0.8333, 0.1667, 0.2203], ["C", 0.1667, 0.6667, 0.2341], ["C", 0.3333, 0.0, 0.2341], ["C", 0.1667, 0.1667, 0.2341], ["C", 0.3333, 0.5, 0.2341], ["C", 0.5, 0.8333, 0.2341], ["C", 0.5, 0.3333, 0.2341], ["C", 0.6667, 0.6667, 0.2341], ["C", 0.8333, 0.0, 0.2341], ["C", 0.6667, 0.1667, 0.2341], ["C", 0.8333, 0.5, 0.2341], ["C", 0.0, 0.8333, 0.2341], ["C", 0.0, 0.3333, 0.2341], ["H", 0.1667, 0.6667, 0.2575], ["H", 0.3333, 0.0, 0.2575], ["H", 0.1667, 0.1667, 0.2575], ["H", 0.3333, 0.5, 0.2575], ["H", 0.5, 0.8333, 0.2575], ["H", 0.5, 0.3333, 0.2575], ["H", 0.6667, 0.6667, 0.2575], ["H", 0.8333, 0.0, 0.2575], ["H", 0.6667, 0.1667, 0.2575], ["H", 0.8333, 0.5, 0.2575], ["H", 0.0, 0.8333, 0.2575], ["H", 0.0, 0.3333, 0.2575], ["Ga", 0.1866, 0.3171, 0.7277], ["O", 0.8195, 0.6696, 0.6345], ["O", 0.8106, 0.9042, 0.8358], ["O", 0.3323, 0.1439, 0.6345], ["O", 0.0422, 0.7268, 0.9005], ["Ga", 0.0378, 0.0016, 0.7182], ["Ga", 0.3221, 0.8846, 0.8204], ["N", 0.8274, 0.6788, 0.9611], ["O", 0.9746, 0.2666, 0.8474], ["O", 0.8104, 0.1082, 0.7928], ["O", 0.5657, 0.3455, 0.9116], ["O", 0.1547, 0.0496, 0.8335], ["La", 0.8165, 0.1747, 0.7435], ["O", 0.436, 0.6295, 0.9147], ["O", 0.0302, 0.1658, 0.7035], ["La", 0.6054, 0.135, 0.9297], ["La", 0.0307, 0.3791, 0.6711], ["O", 0.3672, 0.0035, 0.9066], ["O", 0.2706, 0.8771, 0.783], ["O", 0.3919, 0.88, 0.7138], ["O", 0.6108, 0.0035, 0.8812], ["O", 0.7161, 0.5373, 0.6886], ["La", 0.824, 0.5228, 0.928], ["La", 0.0403, 0.1552, 0.8103], ["N", 0.4512, 0.3584, 0.8456], ["Ga", 0.666, 0.4926, 0.6501], ["O", 0.3638, 0.6265, 0.7494], ["La", 0.0142, 0.7799, 0.7804], ["O", 0.6634, 0.8358, 0.9651], ["O", 0.7548, 0.7222, 0.7795], ["O", 0.0085, 0.003, 0.6356], ["Ga", 0.4188, 0.958, 0.8719], ["La", 0.6985, 0.5565, 0.8201], ["Ga", 0.6624, 0.1802, 0.6571], ["O", 0.842, 0.3868, 0.7153], ["Ga", 0.3616, 0.4699, 0.8338], ["O", 0.7077, 0.0917, 0.6903], ["La", 0.8227, 0.9711, 0.6631], ["O", 0.5237, 0.6571, 0.8276], ["O", 0.5271, 0.2285, 0.6848], ["Ga", 0.5971, 0.4052, 0.8739], ["N", 0.528, 0.0184, 0.6366], ["Ga", 0.0856, 0.3171, 0.8825], ["N", 0.995, 0.0076, 0.9623], ["O", 0.5978, 0.1664, 0.748], ["Ga", 0.5011, 0.6762, 0.9515], ["O", 0.4972, 0.5112, 0.9655], ["O", 0.9529, 0.6944, 0.8292], ["Ga", 0.5886, 0.2982, 0.7741], ["Ga", 0.6504, 0.3634, 0.7127], ["Ga", 0.3625, 0.1749, 0.8267], ["N", 0.7404, 0.3688, 0.6363], ["Ga", 0.0035, 0.5418, 0.7347], ["O", 0.9451, 0.6811, 0.7325], ["La", 0.3436, 0.0368, 0.744], ["O", 0.0601, 0.0044, 0.7577], ["N", 0.1058, 0.1942, 0.9087], ["O", 0.0066, 0.5174, 0.9626], ["O", 0.1341, 0.611, 0.7012], ["Ga", 0.5753, 0.9101, 0.7088], ["O", 0.0335, 0.4477, 0.9005], ["Ga", 0.4851, 0.6569, 0.6535], ["La", 0.7268, 0.194, 0.8378], ["La", 0.16, 0.9678, 0.9302], ["O", 0.4977, 0.9876, 0.9649], ["La", 0.6827, 0.6741, 0.7293], ["O", 0.7035, 0.6126, 0.8714], ["La", 0.9619, 0.8607, 0.8654], ["N", 0.4575, 0.0682, 0.8355], ["O", 0.1427, 0.811, 0.6358], ["O", 0.1629, 0.3282, 0.6364], ["La", 0.0533, 0.5629, 0.8551], ["O", 0.7297, 0.3643, 0.8013], ["N", 0.3886, 0.2075, 0.7853], ["O", 0.1721, 0.34, 0.964], ["O", 0.836, 0.1753, 0.6365], ["N", 0.5186, 0.7257, 0.6919], ["La", 0.3056, 0.2658, 0.6699], ["O", 0.8427, 0.171, 0.9615], ["La", 0.9722, 0.7037, 0.6769], ["O", 0.7611, 0.3905, 0.8643], ["La", 0.6507, 0.8515, 0.7949], ["O", 0.3291, 0.1696, 0.962], ["Ga", 0.3277, 0.6442, 0.7106], ["O", 0.2465, 0.4716, 0.8636], ["N", 0.2638, 0.4062, 0.7962], ["La", 0.5998, 0.7696, 0.8764], ["O", 0.8837, 0.8534, 0.6987], ["O", 0.3293, 0.664, 0.6364], ["N", 0.5701, 0.4214, 0.7451], ["O", 0.8146, 0.8567, 0.9069], ["Ga", 0.3634, 0.3487, 0.7652], ["Ga", 0.0114, 0.1789, 0.9449], ["O", 0.2614, 0.4461, 0.695], ["La", 0.1932, 0.649, 0.9287], ["N", 0.2888, 0.773, 0.8535], ["Ga", 0.8305, 0.8431, 0.9464], ["O", 0.1743, 0.8249, 0.964], ["O", 0.6797, 0.3327, 0.9633], ["N", 0.9179, 0.4692, 0.6379], ["O", 0.6451, 0.8082, 0.6331], ["N", 0.4941, 0.4898, 0.6388], ["O", 0.0733, 0.5827, 0.7737], ["Ga", 0.2064, 0.5176, 0.7735], ["O", 0.0662, 0.3741, 0.7456], ["La", 0.3576, 0.3554, 0.9267], ["La", 0.3367, 0.9408, 0.6659], ["O", 0.6824, 0.915, 0.7412], ["O", 0.3419, 0.6706, 0.9677], ["O", 0.2001, 0.0179, 0.6993]]}, "definitions": "The barrier for holes is the channel's valence edge less the insulator's, and that for electrons is the insulator's conduction edge less the channel's. By our own rule, the glass's valence edge passes over one filled level for every 20 anions, which in oxides usually puts it 0.2 to 0.7 eV under the highest, and with nitrogen can put it further. Its conduction edge passes over up to as many empty levels that are spread over fewer than ten atoms.", "run_times": ["r²SCAN and HSE06 on the channel's crystal (8 atoms): 8 s on 16 vCPUs (Intel Xeon).", "melt, quench and vibrations of the glass with PET-MAD, 6 runs (104 atoms): 1,537 to 4,148 s each on 4 vCPUs (AMD EPYC).", "r²SCAN relaxation of the glass in the DFT code, 6 runs (104 atoms): 262 to 788 s each on 16 vCPUs (Intel Xeon).", "levels of the glass in the DFT code, once with HSE06 and twice with dielectric-dependent PBE0, 6 runs (104 atoms): 551 to 705 s each on 16 vCPUs (Intel Xeon).", "melt and quench of the insulator on the channel with PET-MAD, 10 runs (278 atoms): 1,069 to 2,446 s each on 16 vCPUs (AMD EPYC).", "r²SCAN relaxation of the stack in the DFT code, 10 runs (374 atoms): 213 to 881 s each on 16 vCPUs (Intel Xeon)."]}